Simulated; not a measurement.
{"formula": "RbAgSe", "space_group": "P-6m2", "property": "effective masses", "method": {"name": "r²SCAN+rVV10 without spin–orbit coupling or phonons, as the bare bands' conductivity masses, averaged over each edge's carriers at 300 K", "program": "The DFT code and BoltzTraP2 26.3.1"}, "notes": ["A carrier's mass is the harmonic mean over directions.", "The distance to the next band is the least at one k-point, among the states within 0.1 eV of the edge.", "Spin–orbit coupling splits a degenerate valence top, and can make the holes' density-of-states mass lighter.", "The remaining notes are on the crystal's structure and ground state.", "r²SCAN+rVV10 puts Cu's and Ag's filled d levels too high, so such a compound's gap is typically 0.6 to 1.1 eV too narrow, and can close."], "caution": "Some of these results are doubtful; see the notes after them.", "values": {"electron_mass_mₑ": 0.1, "electron_masses_by_direction_mₑ": {"in the ab plane": 0.076, "along c": 0.43}, "electron_density_of_states_mass_mₑ": 0.13, "effective_density_of_conduction_states_at_300_K_per_cm3": 1.1e+18, "conduction_bottom_at": "Γ", "distance_to_the_next_conduction_band_eV": 2.79, "hole_mass_mₑ": 0.46, "hole_masses_by_direction_mₑ": {"in the ab plane": 0.32, "along c": 6.9}, "hole_density_of_states_mass_mₑ": 1.3, "effective_density_of_valence_states_at_300_K_per_cm3": 3.7e+19, "valence_top_at": "A", "distance_to_the_next_valence_band_eV": 0.0}, "structure": {"cell": {"a": 4.525, "c": 4.906}, "sites": [["Rb", "1a", 0, 0, 0], ["Ag", "1d", "1/3", "2/3", 0.5], ["Se", "1f", "2/3", "1/3", 0.5]], "relaxed_in": "r²SCAN+rVV10", "starting_structure": "a calculated one from the Alexandria database"}, "ground_state": {"method": "r²SCAN+rVV10", "program": "dft", "energy_above_hull_meV_per_atom": 9, "magnetic_order": "none"}, "notes_on_the_results": {"notes": ["Two bands meet at the valence top, to within 5 meV.", "The gap of these bands, 0.44 eV, is well under HSE06's with spin–orbit coupling, 0.98, so a light band's mass is probably too light.", "The remaining notes are on the crystal's structure and ground state.", "The crystal lies 9 meV per atom above another structure of this formula, one from our own calculations in space group P6_3/mmc."], "on_the_method": {"known_error": "These bands' gap is far from HSE06's, which our tests don't cover, and a light band's mass can then be off by a factor of two or more."}}, "run_times": {"this_property": ["r²SCAN+rVV10 single point with band energies, 6 runs (3 atoms, 7×7×7 k-mesh): from 9 s (bands at 60 k-points) to 27 s (bands at 320 k-points) on 4 vCPUs (Intel Xeon), summing to 92 s.", "BoltzTraP2, band interpolation and Boltzmann transport (3 atoms, 3 bands, 388 irreducible k-points): 45 s on 4 vCPUs (AMD EPYC).", "Together these used 9.1 vCPU-minutes."]}}